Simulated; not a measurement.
{"formula": "YAu3Si2", "space_group": "C2/m", "property": "Mössbauer parameters", "of": {"nucleus": "197Au"}, "method": {"name": "r²SCAN", "program": "dft", "known_error": "Those of linear gold(I) were 11 to 38% too small, and those of square-planar gold(III) up to 1.9 mm/s off, most of all where the measured one is near zero."}, "notes": ["Spin–orbit coupling is left out, which can move the gradients at and beside Au. In our tests it moved some heavy elements' by next to nothing, and Bi's in Bi₂Se₃ by over half.", "The line was fitted to shifts from −1.47 to +2.45 mm/s, so one outside that range may be further off."], "structure": {"cell": {"a": 15.784, "b": 4.306, "c": 7.372, "beta": 115.23}, "sites": [["Y", "4i", 0.1479, 0, 0.0725], ["Au", "4i", 0.0453, 0, 0.3577], ["Au", "4i", 0.3185, 0, 0.6018], ["Au", "4i", 0.3681, 0, 0.2412], ["Si", "4i", 0.1891, 0, 0.6927], ["Si", "4i", 0.4914, 0, 0.8355]], "relaxed_in": "r²SCAN", "starting_structure": "a calculated one from the Alexandria database"}, "values": {"sites": {"Au1": {"isomer_shift_mm_per_s": null, "quadrupole_splitting_mm_per_s": 1.75, "Vzz_1e21_V_per_m2": 16.0, "asymmetry": 0.44, "Vzz_axis": "at 81° to its shortest bond (to Si)"}, "Au2": {"isomer_shift_mm_per_s": null, "quadrupole_splitting_mm_per_s": -1.45, "Vzz_1e21_V_per_m2": -13.5, "asymmetry": 0.27, "Vzz_axis": "at 21° to its shortest bond (to Si)"}, "Au3": {"isomer_shift_mm_per_s": null, "quadrupole_splitting_mm_per_s": 3.17, "Vzz_1e21_V_per_m2": 29.8, "asymmetry": 0.04, "Vzz_axis": "at 87° to its shortest bond (to Si)"}}}, "ground_state": {"method": "r²SCAN", "program": "dft", "energy_above_hull_meV_per_atom": 27, "magnetic_order": "none"}, "notes_on_the_results": {"notes": ["The parameters are for atoms at rest. Velocities are for the γ ray of 77.3 keV. The splitting has the sign of eQVzz, for the ground level's tabulated quadrupole moment Q of +547 mb (Stone, IAEA, INDC(NDS)-0833, 2021). A site's number counts its element's sites in the structure's order.", "At Au1 the isomer shift comes out as +2.63 mm/s.", "At Au2 the isomer shift comes out as +2.79 mm/s.", "At Au3 the isomer shift comes out as +4.13 mm/s.", "By Löwdin's projections in the DFT code, Au1's d orbitals hold 9.63 electrons, and dxy + dx²−y² − (dxz + dyz)/2 − dz² is −0.09, with z along the axis of Vzz; Au2's d orbitals hold 9.61 electrons, and dxy + dx²−y² − (dxz + dyz)/2 − dz² is +0.07, with z along the axis of Vzz; Au3's d orbitals hold 9.59 electrons, and dxy + dx²−y² − (dxz + dyz)/2 − dz² is −0.09, with z along the axis of Vzz. These counts move charge from anions to cations, so they compare only between sites with like neighbours, and to about 0.03 electron. A positive imbalance makes Vzz more positive, but uneven p orbitals, which aren't counted, often outweigh it.", "The isomer shift is against a source in Pt, from the density at the nucleus by a straight line that is fitted to the measured shifts of 12 sites. It misses those by nearly a fifth of their range, so the shift isn't given as a value."]}, "run_times": {"this_property": ["r²SCAN single point with electric field gradients (12 atoms, 972 k-points): 32 s on 16 vCPUs (Intel Xeon).", "r²SCAN single point with electric field gradients on a coarser k-mesh as a check (12 atoms, 432 k-points): 2.4 min on 4 vCPUs (Intel Xeon).", "r²SCAN single point (12 atoms, 432 k-points): 25 s on 16 vCPUs (Intel Xeon).", "Together these used 25 vCPU-minutes."]}}